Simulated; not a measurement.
{"formula": "Pd14InGa", "space_group": "P4/mmm", "property": "Bader charges", "method": {"name": "r²SCAN, with Bader's analysis of the density", "program": "our DFT code", "known_error": "In our tests on over 100 crystals, our DFT code's and VASP's mean charges of an element differed by 0.01 e in the median, and by about 0.3 e at most, in perchlorates, where our DFT code's match a calculation with all the electrons."}, "notes": ["Sites are numbered by element in the order of the structure's list, and are given only where an element's atoms differ by 0.05 e or more.", "A Bader charge is not an oxidation state: in a salt it's usually smaller, and in an alloy it also counts how the atoms share the space.", "Our own script averages the atoms' charges, and gives any maximum of the density on a bond between two like atoms of a non-metal or metalloid to those atoms.", "Electrons between the atoms, as in an electride, count as an atom's unless the density has a maximum there."], "values": {"mean_charges_e": {"Pd": -0.11, "In": 0.89, "Ga": 0.71}, "charges_of_unlike_sites_e": {"Pd1": -0.03, "Pd2": -0.02, "Pd3": -0.2, "Pd4": -0.04, "Pd5": -0.13}, "mean_basin_volumes_Å3": {"Pd": 15.4, "In": 13.8, "Ga": 11.9}}, "structure": {"cell": {"a": 5.592, "c": 7.728}, "sites": [["Pd", "1a", 0, 0, 0], ["Pd", "1c", 0.5, 0.5, 0], ["Pd", "2e", 0, 0.5, 0.5], ["Pd", "2f", 0, 0.5, 0], ["Pd", "8r", 0.2532, 0.2532, 0.2527], ["In", "1b", 0, 0, 0.5], ["Ga", "1d", 0.5, 0.5, 0.5]], "relaxed_in": "r²SCAN", "starting_structure": "a calculated one from the Alexandria database"}, "ground_state": {"method": "r²SCAN", "program": "our DFT code", "energy_above_hull_meV_per_atom": 17, "magnetic_order": "none"}, "run_times": {"this_property": ["Our DFT code, r²SCAN single point with Bader charges (16 atoms, 864 k-points): 36 s on 16 vCPUs (Intel Xeon)."]}}